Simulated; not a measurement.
{"formula": "Ge3Te2Se", "space_group": "P-3m1", "property": "effective masses", "method": {"name": "r²SCAN+rVV10 without spin–orbit coupling or phonons, as the bare bands' conductivity masses, averaged over each edge's carriers at 300 K", "program": "The DFT code and BoltzTraP2 26.3.1"}, "notes": ["A carrier's mass is the harmonic mean over directions.", "The distance to the next band is the least at one k-point, among the states within 0.1 eV of the edge.", "Spin–orbit coupling on its heavy atoms can change the masses markedly.", "The remaining notes are on the crystal's structure and ground state.", "With spin–orbit coupling a gap in r²SCAN+rVV10 is usually too narrow, so it needn't be nearer the real one than the gap without."], "caution": "Some of these results are doubtful; see the notes after them.", "values": {"electron_mass_mₑ": 0.12, "electron_masses_by_direction_mₑ": {"in the ab plane": 0.098, "along c": 0.21}, "electron_density_of_states_mass_mₑ": 0.62, "effective_density_of_conduction_states_at_300_K_per_cm3": 1.2e+19, "conduction_bottom_at": "A", "distance_to_the_next_conduction_band_eV": 0.0, "hole_mass_mₑ": 0.025, "hole_masses_by_direction_mₑ": {"in the ab plane": 0.025, "along c": 0.026}, "hole_density_of_states_mass_mₑ": 0.088, "effective_density_of_valence_states_at_300_K_per_cm3": 6.5e+17, "valence_top_at": "A", "distance_to_the_next_valence_band_eV": 1.14}, "structure": {"cell": {"a": 4.118, "c": 10.044}, "sites": [["Ge", "1a", 0, 0, 0], ["Ge", "2d", "1/3", "2/3", 0.3473], ["Te", "2d", "1/3", "2/3", 0.8261], ["Se", "1b", 0, 0, 0.5]], "relaxed_in": "r²SCAN+rVV10", "starting_structure": "a calculated one from the Materials Project"}, "ground_state": {"method": "r²SCAN+rVV10", "program": "dft", "energy_above_hull_meV_per_atom": 64, "magnetic_order": "none"}, "notes_on_the_results": {"notes": ["Two bands meet at the conduction bottom.", "Spin–orbit coupling may invert these bands, which would make these masses false.", "The gap of these bands, 0.15 eV, is well under HSE06's with spin–orbit coupling, 0.27, so a light band's mass is probably too light.", "The remaining notes are on the crystal's structure and ground state.", "Another structure of this formula, one from OQMD in space group P3m1, lies 19 meV per atom below the crystal.", "In r²SCAN+rVV10, a gap as narrow as this crystal's is often half the real one, or less."], "on_the_method": {"known_error": "These bands' gap is far from HSE06's, which our tests don't cover, and a light band's mass can then be off by a factor of two or more."}}, "run_times": {"this_property": ["r²SCAN+rVV10 single point with band energies (6 atoms, 144 k-points, bands at 50 k-points): 8 s on 4 vCPUs (AMD EPYC).", "r²SCAN+rVV10 single point with band energies, 5 runs (6 atoms, 144 k-points): from 6 s (bands at 320 k-points) to 11 s (bands at 227 k-points) on 16 vCPUs (AMD EPYC), summing to 42 s.", "BoltzTraP2, band interpolation and Boltzmann transport (6 atoms, 4 bands, 779 irreducible k-points): 46 s on 4 vCPUs (AMD EPYC).", "Together these used 15 vCPU-minutes."]}}